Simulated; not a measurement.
{"formula": "Tl2IrI2Br4", "space_group": "C2/m", "property": "band gap", "method": {"name": "HSE06, without phonons or spin–orbit coupling", "program": "dft", "known_error": "We have no test on such magnets, and in our tests on 44 magnetic insulators of 3d metals HSE06 missed the measured gap by 0.7 eV on average."}, "notes": ["Whether the gap is direct is judged in the zone of the magnetic cell, which is 4 times as large as the crystal's primitive cell and folds its bands.", "In our tests on eight semiconductors of Ru or Ir, HSE06's gaps were 0.3 eV wider than measured on average, and r²SCAN's were the nearer in six.", "Spin–orbit coupling, which is left out, may narrow or close this gap.", "In our tests on 202 insulators with thallium, it took 0.15 eV off the gap in the median, and up to 1.0.", "HSE06 with spin–orbit coupling isn't set up here for magnets.", "The remaining notes are on the crystal's structure and ground state.", "The ground state's band edges weren't searched for again with spin–orbit coupling, so its gap with that may be too wide. The ground state's two gaps alone don't show whether spin–orbit coupling has inverted the bands.", "r²SCAN+rVV10 can choose the wrong magnetic order, or give one to a crystal that really has none."], "caution": "The crystal's structure or ground state is in some doubt; see the notes after the results.", "structure": {"cell": {"a": 11.938, "b": 7.286, "c": 6.504, "beta": 96.29}, "sites": [["Tl", "4i", 0.3717, 0, 0.2473], ["Ir", "2a", 0, 0, 0], ["I", "4i", 0.1131, 0, 0.6759], ["Br", "8j", 0.1252, 0.2463, 0.1672]], "relaxed_in": "r²SCAN+rVV10", "starting_structure": "a calculated one from the Alexandria database"}, "values": {"band_gap_eV": 0.78, "gap_type": "indirect", "least_direct_gap_eV": 0.89, "band_gap_with_spin_orbit_eV": null, "sizes_of_the_largest_moments_within_atomic_spheres_μB": {"I": 0.23}}, "ground_state": {"method": "r²SCAN+rVV10", "program": "dft", "energy_above_hull_meV_per_atom": 47, "band_gap_eV": 0.18, "band_gap_with_spin_orbit_eV": 0.15, "magnetic_order": "antiferromagnetic"}, "notes_on_the_results": {"notes": ["The remaining notes are on the crystal's structure and ground state.", "In its magnetic order, a distortion strains the crystal by up to 0.3% and shifts atoms by up to 0.02 Å, which is averaged out in the structure that is given."]}, "run_times": {"this_property": ["HSE06 single point with band energies, 2 runs (36 atoms, 8 k-points, spin-polarised): 2.6 min (bands at 3 k-points) and 5.3 min (bands at 14 k-points) on 32 vCPUs (Intel Xeon).", "PBEsol+U single point (36 atoms, 3 k-points, spin-polarised): 20 s on 4 vCPUs (Intel Xeon).", "HSE06 single point (36 atoms, 8 k-points, spin-polarised): 2.6 min on 32 vCPUs (Intel Xeon).", "Together these used 5.7 vCPU-hours."]}}